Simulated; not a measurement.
{"step": "MoH2(Cp)* → MoH2* + (Cp)*", "abbreviations": {"Cp": "cyclopentadienyl, C5H5"}, "face": "tetragonal MoSi₂(112)", "about": "Part of a network of reactions for the thermal atomic layer deposition of MoSi2 on itself. The slab was cut from the crystal at rev-vdW-DF2's lattice (a = 3.215, c = 7.867 Å), and is 8.3 Å thick, with its lowest 57% of atoms held and Si outermost. In rev-vdW-DF2 it had the lowest surface energy of 19 endings of 9 low-index faces that aren't polar, each in its smallest cell, at chemical potentials midway between those of the film's equilibria with its two neighbouring solids. In rev-vdW-DF2's tests of this slab with Cl, CO and an adatom, a finer k-mesh than the energies' moved an energy of adsorption by up to 0.02 eV (1.8%), a wider cell (where the site was the same) by 0.03 eV (2.3%), and more held layers by 0.09 eV (7.4%), where the percentages are of those energies' mean size. Its outer atoms shift off their symmetric places, in patterns that lie within 0.02 eV a cell of one another. The film is taken to be this form of the crystal, though it may grow in another, or be amorphous.", "method": "Plane-wave PAW DFT in our DFT code. rev-vdW-DF2 made the structures and vibrations, from starts that learned potentials proposed, and r²SCAN+rVV10, optB88-vdW and RPBE are single points on those structures. optB88-vdW is close kin to rev-vdW-DF2, so their agreement shows little, and RPBE has no dispersion, so it binds large fragments too weakly. A star marks what is adsorbed. Each fragment is alone in its cell on a clean face, where a film that grows is crowded and rough. Energies are electronic, with no zero-point energy unless they say so. The slab is Mo24Si60, with its lowest 48 atoms held, in a cell of 1.24 nm² by 25 Å, with a dipole correction. Its k-mesh is 2×2 shifted for structures and 3×3 for energies, which are extrapolated from a Gaussian smearing of 0.2 eV. Each energy had a search for lower electronic states. rev-vdW-DF2's also tested for a magnet, and the other methods have spin only where it found one. Wavenumbers are with the slab held still, so by the reduced mass the stretch of a bond to one of its atoms is too low, by up to about half where that atom is much the lighter. Reactants and products are each at their lowest found, and apart, from runs that aren't among those timed here. Atoms count as bonded within 1.22 times the sum of their covalent radii plus 0.1 Å, and hollows of different stacking aren't told apart.", "search": "The learned potential PET-MAD began 32 scans, and refined the lowest, which it also tried at 24 other places. Another learned potential climbed from 32 copies of the lowest tops. DFT tried 3 of the lowest paths, and a lower one may exist. Moves between sites and conformers are taken to be faster than the step. One calculator jumped between all these structures, which is the likely cause of any warning on its trajectory's energy.", "known_errors": ["Against 15 barriers of small molecules on Ru, Rh, Ir and NiAl, derived from measurements (three are those of functionals that match molecular beams, one of them RPBE), the mean absolute error was 0.41 eV (46% of the mean size) in rev-vdW-DF2, 0.50 (55%) in r²SCAN+rVV10, 0.35 (39%) in optB88-vdW and 0.16 (18%) in RPBE. On average rev-vdW-DF2 put the 7 from the gas 0.56 eV (77%) too low, the 5 splittings on the surface 0.29 eV (31%) too low and the 3 recombinations 0.28 eV (22%) too high. In rev-vdW-DF2, 29 differences between them of over 0.2 eV (0.87 on average) were 58% off, and 86% had the right sign. So rev-vdW-DF2 missed our pass mark (0.2 eV and 25%, with differences under 50% off and 85% right in sign). RPBE met it. Trends between faces are barely tested. No measured case had a halogen, a precursor or a large ligand, or was on Mo or a silicide.", "In all 26 whole reactions that were checked against tabulated enthalpies (of metal halides, carbonyls and RuO₄), all four methods put the way from the gaseous precursor to the film too far uphill, by a mean 1.6 to 1.9 eV a molecule (47% to 57% of the mean size). Their spread doesn't show this error, and how it's shared among the steps is unknown.", "A random 162 steps were searched again on PET-MAD alone, about three times as hard and from another seed. In rev-vdW-DF2 its top was over 0.1 eV lower (about 14% of a typical barrier) in 24, and that much higher in 11. Only 10 of the lower ones were converged saddles that lead to the products, and those were at most 0.5 eV lower.", "As a test of the program alone, VASP made r²SCAN+rVV10 single points on the same structures for 1099 steps of smaller fragments without spin. Its barriers differed from our DFT code's by a mean 0.004 eV (0.6% of their mean size), and by at most 0.03."], "outcome": "The top is a saddle that was converged on DFT's forces, with a negative curvature along its mode. DFT relaxations from its two sides gave the structures before and after it. Those could stop at 0.05 eV/Å, so either may be a shelf and no true minimum. The saddle's mode hardly changes the reacting Mo–C distance, so it's mainly another motion, such as a turn, a slide or an approach to the slab.", "top_above_the_reactants_eV": {"rev-vdW-DF2": 1.73, "r²SCAN+rVV10": 1.76, "optB88-vdW": 1.62, "RPBE": 1.69, "range": "0.14 eV, 8% of their mean size (0.14 eV without RPBE)"}, "reaction_energy_eV": {"rev-vdW-DF2": 0.7, "r²SCAN+rVV10": 0.59, "optB88-vdW": 0.56, "RPBE": 0.69, "range": "0.14 eV, 22% of their mean size (0.14 eV without RPBE)", "signs": "agree"}, "rates": {"about": "By transition-state theory, at kT/h over the highest in free energy of the top and the two sides, with no tunnelling, diffusion or count of equivalent paths. Where two fragments meet, a constant is per site, and is to be multiplied by both coverages. The adsorbate's atoms vibrate harmonically on a rigid slab, with imaginary modes and those under 50 cm⁻¹ raised to that, which understates the entropy of what is loosely bound.", "°C": [200, 300, 400], "forward": {"rev-vdW-DF2_zero_point_change_to_the_top_eV": -0.11, "rev-vdW-DF2_prefactor_over_the_top_at_300_°C_per_s": "3.4e+13", "log10_rate_constant_per_s": {"rev-vdW-DF2": [-3.9, -0.7, 1.5], "r²SCAN+rVV10": [-4.1, -0.9, 1.3], "optB88-vdW": [-2.7, 0.2, 2.3], "RPBE": [-3.4, -0.3, 1.8], "range": [1.4, 1.1, 1.0], "range_without_RPBE": [1.4, 1.1, 1.0]}}, "backward": {"rev-vdW-DF2_zero_point_change_to_the_top_eV": -0.04, "rev-vdW-DF2_prefactor_over_the_top_at_300_°C_per_s": "3.5e+14", "log10_rate_constant_per_s": {"rev-vdW-DF2": [3.8, 5.8, 7.2], "r²SCAN+rVV10": [2.5, 4.7, 6.2], "optB88-vdW": [3.5, 5.5, 7.0], "RPBE": [4.2, 6.1, 7.4], "range": [1.7, 1.4, 1.2], "range_without_RPBE": [1.3, 1.1, 1.0]}}}, "in_rev-vdW-DF2": {"apart": {"MoH2(Cp)*": "Mo to 1 Mo and 5 Si; H to 1 Si; H to 1 Mo", "MoH2*": "Mo to 2 Mo and 5 Si; H to 1 Si (×2)", "(Cp)*": "C to 1 Si (×3)"}, "along_the_path": {"before": {"eV_against_the_top_on_the_structures_mesh": -0.01, "parting_Mo1–C10_Å": 2.62, "bonded": "Mo to 2 Mo and 5 Si; C to 1 Si"}, "top": {"eV_against_the_top_on_the_structures_mesh": 0.0, "parting_Mo1–C10_Å": 2.66, "bonded": "Mo to 2 Mo and 5 Si; C to 1 Si; H to 1 Si"}, "after": {"eV_against_the_top_on_the_structures_mesh": -0.36, "parting_Mo1–C10_Å": 3.72, "bonded": "Mo to 2 Mo and 5 Si; C to 1 Si; H to 1 Si"}}, "at_the_top": {"bonds_to_the_slab_Å": {"Mo1–Si(s)": [2.47, 2.48, 2.52, 2.53, 2.67], "Mo1–Mo(s)": [3.18, 3.27], "C10–Si(s)": [2.01], "H12–Si(s)": [1.82]}, "own_bonds_Å": {"C2–C4": 1.37, "C4–C6": 1.44, "C6–C8": 1.37, "Mo1–C10": 2.66, "C2–C10": 1.48, "C8–C10": 1.47, "Mo1–H11": 2.15, "Mo1–H12": 1.77, "Mo1–H13": 1.77}, "bader_charge_e": -0.87, "bader_charges_e": {"Mo1": 0.39, "C2": -0.08, "C4": -0.04, "C6": -0.04, "C8": -0.05, "C10": -0.54}, "work_function_eV": {"clean": 4.58, "with_it": 4.58}, "d_band_centre_of_the_bonded_atoms_when_clean_eV": -0.28, "largest_move_of_a_slab_atom_Å": 0.22, "wavenumbers_cm-1": "156i 43 69 108 109 156 177 206 264 290 466 557 598 687 715 730 798 804 858 866 891 917 941 1020 1061 1075 1096 1170 1267 1373 1409 1507 1535 1622 2542 3107 3120 3135 3142", "structure_Å": "Mo1 0.00 0.00 0.75; C2 -2.55 2.32 2.38; H3 -1.99 3.23 2.15; C4 -3.82 2.23 2.89; H5 -4.47 3.08 3.13; C6 -4.17 0.84 3.06; H7 -5.13 0.48 3.42; C8 -3.11 0.07 2.65; H9 -3.06 -1.02 2.65; C10 -2.05 0.95 2.14; H11 -1.00 0.73 2.51; H12 -1.10 -1.28 1.28; H13 0.63 -1.04 2.03; Si(s) 0.05 0.16 -1.77; Mo(s) 2.49 -0.59 -1.15; Mo(s) -0.72 2.57 -1.14; Si(s) -1.59 -1.48 -0.45; Si(s) 1.67 1.74 -0.39; Si(s) 0.90 -2.17 0.00; Si(s) -2.25 0.97 0.14"}}, "notes_on_the_results": {"doubts": ["(Cp)* moves an atom of the slab by 1.29 Å, so it doesn't simply lie on the face as that was cut."]}, "run_times": ["a search for a fragment's poses with the learned potential PET-MAD (97 atoms): 691 s on 16 vCPUs (AMD EPYC).", "a search for a step's saddles with the learned potential PET-MAD (97 atoms): 2,782 s on 16 vCPUs (AMD EPYC).", "rev-vdW-DF2 search for a saddle and its ends in our DFT code, with the learned potential PET-MAD choosing the steps, 2 runs (97 atoms): 1,000 to 1,465 s each on 16 vCPUs (AMD EPYC, Intel Xeon).", "rev-vdW-DF2 relaxation of a slab in our DFT code (84 atoms): 23 s on 16 vCPUs (AMD EPYC).", "rev-vdW-DF2 single point on a slab in our DFT code, with a search for lower electronic states, 3 runs (84 to 97 atoms): 16 to 233 s each on 16 vCPUs (AMD EPYC).", "r²SCAN+rVV10 single point on a slab in our DFT code, with a search for lower electronic states, 2 runs (84 to 97 atoms): 92 to 314 s each on 16 vCPUs (AMD EPYC, Intel Xeon).", "optB88-vdW single point on a slab in our DFT code, with a search for lower electronic states, 2 runs (84 to 97 atoms): 29 to 46 s each on 16 vCPUs (AMD EPYC).", "RPBE single point on a slab in our DFT code, with a search for lower electronic states, 2 runs (84 to 97 atoms): 41 to 52 s each on 16 vCPUs (AMD EPYC).", "searches for saddles and their ends with a learned potential, and not DFT (97 atoms): 63 s on one shared H100.", "rev-vdW-DF2 force constants of an adsorbate by finite differences in our DFT code, 3 runs (97 atoms): 424 to 747 s each on 16 vCPUs (Intel Xeon)."]}